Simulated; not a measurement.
{"formula": "KAc5Se8", "space_group": "I-4", "property": "Bader charges", "method": {"name": "r²SCAN+rVV10, with Bader's analysis of the density", "program": "our DFT code", "known_error": "In our tests on over 100 crystals, our DFT code's and VASP's mean charges of an element differed by 0.01 e in the median, and by about 0.3 e at most, in perchlorates, where our DFT code's match a calculation with all the electrons."}, "notes": ["A Bader charge is not an oxidation state: in a salt it's usually smaller, and in an alloy it also counts how the atoms share the space.", "Our own script averages the atoms' charges, and gives any maximum of the density on a bond between two like atoms of a non-metal or metalloid to those atoms.", "The values leave out spin–orbit coupling.", "The remaining notes are on the crystal's structure and ground state.", "The gap in r²SCAN+rVV10 is typically 20 to 30% too narrow, by our tests.", "With spin–orbit coupling a gap in r²SCAN+rVV10 is usually too narrow, so it needn't be nearer the real one than the gap without."], "structure": {"cell": {"a": 9.402, "c": 9.345}, "sites": [["K", "2a", 0, 0, 0], ["Ac", "2c", 0, 0.5, 0.25], ["Ac", "8g", 0.1306, 0.2521, 0.6289], ["Se", "8g", 0.0754, 0.1788, 0.3085], ["Se", "8g", 0.0774, 0.3316, 0.9511]], "relaxed_in": "r²SCAN+rVV10", "starting_structure": "a calculated one from the Alexandria database"}, "values": {"mean_charges_e": {"K": 0.78, "Ac": 1.99, "Se": -1.34}, "mean_basin_volumes_Å3": {"K": 19.1, "Ac": 24.9, "Se": 33.6}}, "ground_state": {"method": "r²SCAN+rVV10", "program": "our DFT code", "energy_above_hull_meV_per_atom": 0, "magnetic_order": "none"}, "run_times": {"this_property": ["Our DFT code, r²SCAN+rVV10 single point with Bader charges (14 atoms, 96 k-points): 68 s on 4 vCPUs (AMD EPYC)."]}}